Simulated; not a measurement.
{"formula": "AlW4S8", "space_group": "F-43m", "property": "optical response and colour of a metal", "method": {"name": "r²SCAN", "program": "dft", "known_error": "In our tests on 21 metals, its reflectance near 633 nm missed the measured one by 4 percentage points in the median, but by 19 to 28 in copper, TiN and AuAl₂, and in an earlier test by 38 in VN."}, "notes": ["The spectrum is that of independent particles, without local fields or spin–orbit coupling. The free electrons' damping isn't calculated, but taken as 0.1 eV. The transitions between bands are smeared by 0.1 eV, and their lifetimes, which would smooth peaks and dips, are left out.", "A reflectance is a flat surface's at normal incidence, and the colour is that of its mirror reflection in daylight. They and ε are means over polarisations. The film is free-standing and has that mean ε, and the sunlight is AM1.5G. The sphere is far smaller than the wavelength, and a value for a range is a mean over photon energy.", "These are the figures of the magnetic order that is given, and can change much with that order. The plasma energy and colour can be far off if the moments are false.", "The lowest plasmon is taken as the first energy at which ε₁ rises through zero with an ε₂ under 2, or under 5 if that zero is sharp."], "caution": "The crystal's structure or ground state is in some doubt; see the notes after the results.", "values": {"unscreened_plasma_energy_of_free_electrons_eV": 1.04, "lowest_plasmon_eV": null, "interband_onset_eV": null, "reflectance_percent": {"450 nm": 38, "550 nm": 37, "633 nm": 34, "650 nm": 34}, "permittivity_at_633_nm": {"ε1": 14, "ε2": 2.8}, "interband_ε2": {"0.5 eV": 3.2, "0.75 eV": 0.31, "1 eV": 0.03, "1.25 eV": 3.4, "1.5 eV": 0.15, "2 eV": 2.9, "3 eV": 8.7, "5 eV": 11}, "colour_CIELAB": {"L*": 67, "a*": -2, "b*": -2, "C*": 3}, "sunlight_absorbed_by_an_opaque_piece_percent": 69, "daylight_through_a_10_nm_film_percent": 47, "absorption_of_a_small_sphere_in_water_um2_per_um3": {"400 to 700 nm": 5.6, "700 to 1350 nm": 0.63}, "mean_interband_ε2_from_800_to_2500_nm": 1.1}, "structure": {"cell": {"a": 9.76}, "sites": [["Al", "4a", 0, 0, 0], ["W", "16e", 0.3982, 0.3982, 0.3982], ["S", "16e", 0.1345, 0.1345, 0.1345], ["S", "16e", 0.6344, 0.6344, 0.6344]], "relaxed_in": "r²SCAN", "starting_structure": "a guess, made by putting other elements into a known structure and scaling its cell"}, "ground_state": {"method": "r²SCAN", "program": "dft", "energy_above_hull_meV_per_atom": 72, "magnetic_order": "ferromagnetic"}, "notes_on_the_results": {"notes": ["The mean ε₁ first rises through zero at 0.37 eV, but with an ε₂ of 7.2 that is too damped to count as a plasmon. The mean ε has no plasmon up to 23 eV.", "Up to 8 eV, the mean ε₂ of the transitions between bands has 5 peaks, of which the lowest in energy and the most prominent are 3.4 at 1.2 eV, 10 at 2.8 eV, 13 at 4.8 eV and 15 at 6.6 eV. It is already over 1 at 0.3 eV, the lowest energy that is looked at, so no onset is given. But it falls under 1 higher up. Counting only energies below 5 eV, it stays there longest from 0.67 eV, and that stretch ends at 1.12 eV.", "Between 0.5 and 5 eV, a small sphere of it in water absorbs with its most prominent peak at 3.26 eV, where its cross-section for each volume is 15 μm² per μm³ and ε is 7.1 + 7.4i. By 5 eV that cross-section has risen further, to 33. The sphere's plasmon needs ε₁ near −3.5 and a small ε₂.", "The remaining notes are on the crystal's structure and ground state.", "DFT often gives a metal weak moments that the real one lacks, so this one's may not be real.", "The ground state's Fermi level lies about 0.1 eV below a gap of about 1.4 eV, with 1 hole between them for every 13 atoms."]}, "run_times": {"this_property": ["r²SCAN single point with independent-particle optics (13 atoms, 7×7×7 k-mesh, 143 bands, k·p interpolation between the k-points, spin-polarised): 1.8 min on 4 vCPUs (AMD EPYC)."]}}